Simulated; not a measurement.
{"material": "Hf0.5Zr0.5O2 with Y on 12.5% of the cation sites and Nb on 12.5% of the cation sites, stress-free", "wanted": "its permittivity, stiffness and piezoelectric constants", "series": ["Hf0.5Zr0.5O2 with 4 X on cation sites and 4 Nb on cation sites, in a cell of 32 formula units, stress-free: the element X changes", "Hf0.5Zr0.5O2 with n Y on cation sites and n Nb on cation sites, in a cell of 32 formula units, stress-free: the number n changes", "Fluorite oxides with 4 Y on cation sites and 4 Nb on cation sites, in a cell of 32 formula units, stress-free: the host changes"], "method": "Plane-wave PAW DFT in our DFT code, at 0 K, in a neutral periodic cell of 32 formula units, Hf12Zr12Y4Nb4O64, with a smooth cutoff centred at 570 eV (510 in HSE06). Structures were searched with the learned potential PET-MAD, and relaxed on the forces of r²SCAN+rVV10. The cations are in one fixed quasi-random arrangement. The search for the tetragonal phase leans against forms in which Hf and Zr lose their eighth bond, so such a form can lie lower. The cell's edges are relaxed and its angles held, but for the monoclinic one. Values in r²SCAN, PBEsol, LDA and HSE06 are each relaxed again in that functional, on its own lattice. Gaps are between the last filled and the first empty level on four k-points that include Γ, after a search for lower electronic states. Optical permittivities and Born charges are by perturbation theory, on k-points that our DFT code refines. The ions' harmonic response, the stiffness and the Berry phases are by finite differences on the k-point (¼, ¼, ¼), and in HSE06 on those four points.", "definitions": "Permittivities are relative and at fixed strain, stiffnesses are at fixed field, and piezoelectric constants are the proper ones. All are those of one domain, with no part from moving walls, hopping defects or a change of phase. Axes 1, 2 and 3 are x, y and z, which lie along or near each cell's a, b and c. In the polar phase a is the long axis, and c points along the polarisation as counted from the fluorite structure. The tetragonal phase has a cell like the fluorite's, and its fourfold axis is that of its largest shift, which is usually a. d33f is along c, with the plane across it clamped. A mean is a third of the trace. The effective polar frequency is that at which one vibration with all the Born charges' strength would give the ions' part of the permittivity. The shifts are means along axis 3, for a field or a strain along it, and linearity is tested only there. Coordinations are Hoppe's effective ones.", "known_errors": ["Mean errors of r²SCAN+rVV10 against measurements at room temperature, with marks that were set beforehand: monoclinic and polar fluorites' static permittivity, 17% on 4 values (mark 25%); bulk yttria-stabilised zirconia's static permittivity, 21% on 4 values (mark 20%) and 44% on 1 change with doping, which misses; doped tetragonal and cubic films' static permittivity, 41% on 6 values (mark 25%), which misses; yttria-stabilised zirconia's optical permittivity, 9% on 1 value (mark 10%).", "For HfO2 and its alloys alone, the sizes were off by these amounts: static permittivity −31 to +145% (8 values).", "For ZrO2 and its alloys alone, the sizes were off by these amounts: static permittivity −11 to +27% (6 values); optical permittivity +9% (1 value).", "Laboratories differ by up to about half on these permittivities. Stiffnesses, piezoelectric constants, strained films and uncompensated vacancies weren't checked against measurements.", "Against denser k-meshes, in one or two doped cells, the semilocal permittivities, stiffnesses and e33 moved by 0.2% at most, and the shears' e by under 2%, but the one k-point splits tetragonal HfO2's two equal principal values by up to 6%.", "In 16 polar cells VASP, along our DFT code's patterns of shifts, differed on average by 2.9% in the ions' part of ε33, 3.7% in e33 and 0.6% in C33.", "In 3 doped hafnias, the standard deviation between two or three quasi-random arrangements was 0 to 2% in the monoclinic phase's mean static permittivity, 1 to 5% in the polar one's, 18 to 39% in the tetragonal one's and 7 to 43% in e33.", "In 5 doped zirconias, the standard deviation between two or three quasi-random arrangements was 0 to 1% in the monoclinic phase's mean static permittivity, 1 to 10% in the polar one's, 2 to 7% in the tetragonal one's and 3 to 32% in e33."], "phases": {"polar orthorhombic (Pca2₁)": {"mean_static_permittivity": {"r²SCAN+rVV10": 25.4, "r²SCAN": 26.6, "PBEsol": 26.8, "LDA": 24.8, "HSE06": 26.0}, "static_permittivity_11_22_33": {"r²SCAN+rVV10": [21.8, 27.4, 27.0], "r²SCAN": [22.2, 28.9, 28.7], "PBEsol": [23.1, 29.5, 27.6], "LDA": [21.8, 27.3, 25.3], "HSE06": [21.4, 28.0, 28.6]}, "mean_optical_permittivity": {"r²SCAN+rVV10": 5.0, "r²SCAN": 4.97, "PBEsol": 5.45, "LDA": 5.46, "HSE06": 4.61}, "e33_C_per_m2": {"r²SCAN+rVV10": -1.81, "r²SCAN": -1.76, "PBEsol": -1.66, "LDA": -1.81, "HSE06": -1.82}, "e31_C_per_m2": {"r²SCAN+rVV10": -2.17, "r²SCAN": -2.69, "PBEsol": -2.0, "LDA": -1.5, "HSE06": -3.02}, "e32_C_per_m2": {"r²SCAN+rVV10": -1.93, "r²SCAN": -2.06, "PBEsol": -1.78, "LDA": -1.64, "HSE06": -2.11}, "e15_C_per_m2": {"r²SCAN+rVV10": -0.32, "r²SCAN": -0.41, "PBEsol": -0.31, "LDA": -0.21, "HSE06": -0.48}, "e24_C_per_m2": {"r²SCAN+rVV10": 0.78, "r²SCAN": 0.77, "PBEsol": 0.82, "LDA": 0.83, "HSE06": 0.65}, "d33_pm_per_V": {"r²SCAN+rVV10": -2.9, "r²SCAN": -2.3, "PBEsol": -2.7, "LDA": -3.6, "HSE06": -2.4}, "d31_pm_per_V": {"r²SCAN+rVV10": -4.6, "r²SCAN": -7.6, "PBEsol": -4.3, "LDA": -1.9, "HSE06": -10.3}, "d32_pm_per_V": {"r²SCAN+rVV10": -2.7, "r²SCAN": -2.7, "PBEsol": -2.5, "LDA": -2.3, "HSE06": -2.4}, "d15_pm_per_V": {"r²SCAN+rVV10": -3.7, "r²SCAN": -5.3, "PBEsol": -3.9, "LDA": -2.3, "HSE06": -6.7}, "d24_pm_per_V": {"r²SCAN+rVV10": 9.2, "r²SCAN": 9.4, "PBEsol": 10.3, "LDA": 9.7, "HSE06": 7.8}, "d33f_pm_per_V": {"r²SCAN+rVV10": -5.04, "r²SCAN": -4.87, "PBEsol": -4.76, "LDA": -5.01, "HSE06": -5.01}, "C11_C22_C33_GPa": {"r²SCAN+rVV10": [340, 375, 360], "r²SCAN": [300, 368, 363], "PBEsol": [332, 363, 349], "LDA": [381, 385, 360], "HSE06": [274, 374, 371]}, "C23_C13_C12_GPa": {"r²SCAN+rVV10": [120, 97, 130], "r²SCAN": [117, 83, 110], "PBEsol": [120, 100, 131], "LDA": [130, 121, 156], "HSE06": [116, 71, 98]}, "C44_C55_C66_GPa": {"r²SCAN+rVV10": [86, 83, 122], "r²SCAN": [83, 74, 115], "PBEsol": [80, 78, 116], "LDA": [86, 89, 128], "HSE06": [85, 69, 112]}, "Hill_bulk_and_shear_moduli_GPa": {"r²SCAN+rVV10": [196, 105], "r²SCAN": [181, 100], "PBEsol": [193, 99], "LDA": [215, 107], "HSE06": [171, 98]}, "gap_eV": {"r²SCAN+rVV10": 3.46, "r²SCAN": 3.49, "PBEsol": 3.04, "LDA": 3.05, "HSE06": 4.69}, "lattice_constants_A": {"r²SCAN+rVV10": [5.266, 5.058, 5.086], "r²SCAN": [5.286, 5.071, 5.102], "PBEsol": [5.256, 5.052, 5.078], "LDA": [5.208, 5.014, 5.035], "HSE06": [5.279, 5.062, 5.094]}, "what_explains_them_in_r²SCAN+rVV10": {"volume_per_cation_site_A3": 33.87, "density_g_per_cm3": 7.642, "by_element": {"Y": {"coordination": 6.7, "bond_A": 2.257, "bader_charge_e": 2.25, "mean_born_charge_e": 4.01, "shift_against_O_pm_per_MV_per_cm": 0.99, "shift_against_O_pm_per_percent_of_strain": -1.78}, "Hf": {"coordination": 6.7, "bond_A": 2.133, "bader_charge_e": 2.73, "mean_born_charge_e": 5.28, "shift_against_O_pm_per_MV_per_cm": 0.87, "shift_against_O_pm_per_percent_of_strain": -1.2}, "Zr": {"coordination": 6.7, "bond_A": 2.145, "bader_charge_e": 2.69, "mean_born_charge_e": 5.38, "shift_against_O_pm_per_MV_per_cm": 0.92, "shift_against_O_pm_per_percent_of_strain": -1.23}, "Nb": {"coordination": 6.3, "bond_A": 2.036, "bader_charge_e": 2.87, "mean_born_charge_e": 6.23, "shift_against_O_pm_per_MV_per_cm": 0.94, "shift_against_O_pm_per_percent_of_strain": -1.32}, "O": {"coordination": 3.3, "bond_A": 2.13, "bader_charge_e": -1.34, "mean_born_charge_e": -2.64}}, "largest_shear_stress_that_the_held_shape_leaves_GPa": 0.3, "anions'_mean_polar_shift_A": 0.284, "effective_polar_frequency_per_cm": 294, "ions'_part_of_the_permittivity_33": {"linear": 22.1, "between fields of ±1 MV/cm": 22.1}, "with_the_ions_clamped": {"e33_C_per_m2": 0.64, "C33_GPa": 428}, "ions'_part_of_e33_C_per_m2": {"linear": -2.45, "between strains of ±0.5%": -2.46}}}, "tetragonal (P4₂/nmc)": {"mean_static_permittivity": {"r²SCAN+rVV10": 36.3, "r²SCAN": 38.9, "PBEsol": 38.5, "LDA": 35.7, "HSE06": 36.5}, "static_permittivity's_principal_values": {"r²SCAN+rVV10": [22.0, 41.4, 45.5], "r²SCAN": [21.8, 45.0, 50.0], "PBEsol": [24.0, 43.7, 47.7], "LDA": [24.3, 38.6, 44.2], "HSE06": [22.4, 41.7, 45.3]}, "mean_optical_permittivity": {"r²SCAN+rVV10": 4.95, "r²SCAN": 4.92, "PBEsol": 5.4, "LDA": 5.43, "HSE06": 4.6}, "Hill_bulk_and_shear_moduli_GPa": {"r²SCAN+rVV10": [198, 62]}, "gap_eV": {"r²SCAN+rVV10": 3.72, "r²SCAN": 3.74, "PBEsol": 3.28, "LDA": 3.25, "HSE06": 4.94}, "lattice_constants_A": {"r²SCAN+rVV10": [5.108, 5.188, 5.095], "r²SCAN": [5.119, 5.213, 5.107], "PBEsol": [5.101, 5.171, 5.087], "LDA": [5.061, 5.111, 5.046], "HSE06": [5.112, 5.194, 5.097]}, "share_of_Hf_and_Zr_with_eight_bonds_of_those_that_vacancies_allow": {"r²SCAN+rVV10": 1.0, "r²SCAN": 1.0, "PBEsol": 1.0, "LDA": 1.0, "HSE06": 1.0}, "what_explains_them_in_r²SCAN+rVV10": {"volume_per_cation_site_A3": 33.76, "density_g_per_cm3": 7.667, "by_element": {"Y": {"coordination": 7.8, "bond_A": 2.312, "bader_charge_e": 2.27, "mean_born_charge_e": 4.04, "shift_against_O_pm_per_MV_per_cm": 1.48}, "Hf": {"coordination": 6.8, "bond_A": 2.145, "bader_charge_e": 2.74, "mean_born_charge_e": 5.35, "shift_against_O_pm_per_MV_per_cm": 1.65}, "Zr": {"coordination": 6.7, "bond_A": 2.15, "bader_charge_e": 2.7, "mean_born_charge_e": 5.43, "shift_against_O_pm_per_MV_per_cm": 1.52}, "Nb": {"coordination": 4.3, "bond_A": 1.917, "bader_charge_e": 2.84, "mean_born_charge_e": 5.95, "shift_against_O_pm_per_MV_per_cm": 2.02}, "O": {"coordination": 3.1, "bond_A": 2.127, "bader_charge_e": -1.34, "mean_born_charge_e": -2.65}}, "largest_shear_stress_that_the_held_shape_leaves_GPa": 0.3, "anions'_mean_tetragonal_shift_along_a_b_c_A": [0.11, 0.24, 0.07], "effective_polar_frequency_per_cm": 235, "ions'_part_of_the_permittivity_33": {"linear": 39.7, "between fields of ±1 MV/cm": 40.1}}}, "monoclinic (P2₁/c)": {"mean_static_permittivity": {"r²SCAN+rVV10": 20.2, "r²SCAN": 20.5, "PBEsol": 21.1, "LDA": 19.9, "HSE06": 19.7}, "static_permittivity's_principal_values": {"r²SCAN+rVV10": [16.2, 21.3, 23.2], "r²SCAN": [16.6, 21.4, 23.6], "PBEsol": [17.0, 21.9, 24.3], "LDA": [16.0, 20.8, 23.0], "HSE06": [16.2, 20.3, 22.6]}, "mean_optical_permittivity": {"r²SCAN+rVV10": 4.86, "r²SCAN": 4.81, "PBEsol": 5.27, "LDA": 5.29, "HSE06": 4.46}, "Hill_bulk_and_shear_moduli_GPa": {"r²SCAN+rVV10": [157, 90]}, "gap_eV": {"r²SCAN+rVV10": 3.31, "r²SCAN": 3.29, "PBEsol": 2.87, "LDA": 2.89, "HSE06": 4.48}, "lattice_constants_A": {"r²SCAN+rVV10": [5.278, 5.121, 5.23], "r²SCAN": [5.331, 5.15, 5.22], "PBEsol": [5.294, 5.126, 5.211], "LDA": [5.229, 5.078, 5.182], "HSE06": [5.336, 5.153, 5.197]}, "what_explains_them_in_r²SCAN+rVV10": {"angles_deg": [90.0, 90.0, 99.1], "volume_per_cation_site_A3": 34.9, "density_g_per_cm3": 7.417, "by_element": {"Y": {"coordination": 6.7, "bond_A": 2.246, "bader_charge_e": 2.23, "mean_born_charge_e": 3.95, "shift_against_O_pm_per_MV_per_cm": 0.49}, "Hf": {"coordination": 6.7, "bond_A": 2.131, "bader_charge_e": 2.72, "mean_born_charge_e": 5.24, "shift_against_O_pm_per_MV_per_cm": 0.58}, "Zr": {"coordination": 6.7, "bond_A": 2.14, "bader_charge_e": 2.68, "mean_born_charge_e": 5.29, "shift_against_O_pm_per_MV_per_cm": 0.59}, "Nb": {"coordination": 6.4, "bond_A": 2.041, "bader_charge_e": 2.87, "mean_born_charge_e": 6.23, "shift_against_O_pm_per_MV_per_cm": 0.6}, "O": {"coordination": 3.3, "bond_A": 2.131, "bader_charge_e": -1.33, "mean_born_charge_e": -2.61}}, "largest_shear_stress_that_the_held_shape_leaves_GPa": 0.8, "effective_polar_frequency_per_cm": 334, "ions'_part_of_the_permittivity_33": {"linear": 16.3, "between fields of ±1 MV/cm": 16.3}}}}, "changes": {"from": "Hf0.5Zr0.5O2, stress-free", "the polar phase's mean static permittivity": {"r²SCAN+rVV10": 2.5, "r²SCAN": 3.0, "PBEsol": 2.6, "LDA": 2.1, "HSE06": 3.3, "methods_agree_on_the_sign": "yes"}, "the polar phase's e33, in C/m²": {"r²SCAN+rVV10": -0.29, "r²SCAN": -0.39, "PBEsol": -0.22, "LDA": -0.2, "HSE06": -0.47, "methods_agree_on_the_sign": "yes"}, "the polar phase's d33 with its plane clamped, in pm/V": {"r²SCAN+rVV10": -1.16, "r²SCAN": -1.39, "PBEsol": -0.94, "LDA": -0.85, "HSE06": -1.69, "methods_agree_on_the_sign": "yes"}, "the tetragonal phase's mean static permittivity": {"r²SCAN+rVV10": -23.9, "r²SCAN": -38.4, "PBEsol": -24.9, "LDA": -10.5, "HSE06": -26.4, "methods_agree_on_the_sign": "yes"}, "the monoclinic phase's mean static permittivity": {"r²SCAN+rVV10": 1.7, "r²SCAN": 1.7, "PBEsol": 1.7, "LDA": 1.4, "HSE06": 1.6, "methods_agree_on_the_sign": "yes"}}, "r²SCAN+rVV10_structure_of_the_polar_phase": {"cell_A": [[10.532, 0.0, 0.0], [0.0, 10.116, 0.0], [0.0, 0.0, 10.171]], "fractional_positions": {"Y": "0.9884 0.9938 0.9965; 0.5118 0.7571 0.7467; 0.4841 0.4951 0.4982; 0.2381 0.2537 0.0023", "Hf": "0.9818 0.9926 0.4988; 0.0122 0.7593 0.2482; 0.9836 0.4935 0.4995; 0.0164 0.2591 0.7465; 0.7319 0.7619 0.4999; 0.7354 0.2580 0.4984; 0.5172 0.7589 0.2505; 0.4852 0.4915 0.0008; 0.5142 0.2592 0.7498; 0.2639 0.9886 0.2497; 0.2354 0.7563 0.0016; 0.2330 0.7627 0.5026", "Zr": "0.0117 0.7572 0.7458; 0.9876 0.4927 0.9992; 0.0177 0.2579 0.2522; 0.7637 0.9918 0.7519; 0.7655 0.9906 0.2504; 0.7362 0.7614 0.0028; 0.7672 0.4921 0.2455; 0.7344 0.2569 0.9995; 0.4826 0.9863 0.0015; 0.4853 0.9931 0.5036; 0.2633 0.9898 0.7507; 0.2336 0.2594 0.5023", "Nb": "0.7674 0.4903 0.7501; 0.5178 0.2566 0.2491; 0.2675 0.4893 0.7547; 0.2658 0.4932 0.2505", "O": "0.8645 0.8474 0.8688; 0.8817 0.8577 0.6224; 0.8671 0.8560 0.3750; 0.8774 0.8490 0.1291; 0.9336 0.5828 0.8107; 0.8147 0.5904 0.5779; 0.9340 0.5919 0.3219; 0.8182 0.5889 0.0671; 0.8600 0.3610 0.8694; 0.8856 0.3581 0.6232; 0.8633 0.3597 0.3756; 0.8869 0.3576 0.1225; 0.9233 0.0983 0.8101; 0.8148 0.0915 0.5636; 0.9315 0.0906 0.3220; 0.8059 0.0908 0.0732; 0.6229 0.8945 0.8792; 0.6344 0.9057 0.6209; 0.6159 0.8961 0.3737; 0.6294 0.8930 0.1277; 0.6912 0.6414 0.8188; 0.5694 0.6750 0.5548; 0.6831 0.6580 0.3178; 0.5674 0.6582 0.0673; 0.6151 0.3961 0.8726; 0.6454 0.3945 0.6296; 0.6116 0.3823 0.3651; 0.6358 0.3920 0.1226; 0.6755 0.1592 0.8239; 0.5646 0.1673 0.5693; 0.6802 0.1612 0.3170; 0.5598 0.1637 0.0805; 0.3618 0.8596 0.8800; 0.3744 0.8617 0.6198; 0.3665 0.8590 0.3732; 0.3847 0.8435 0.1253; 0.4230 0.5820 0.8266; 0.3093 0.5972 0.5896; 0.4245 0.5913 0.3041; 0.3117 0.5820 0.0724; 0.3672 0.3604 0.8691; 0.3766 0.3536 0.6290; 0.3571 0.3580 0.3653; 0.3955 0.3589 0.1322; 0.4288 0.0951 0.8247; 0.3175 0.0928 0.5689; 0.4369 0.1037 0.3193; 0.3196 0.0742 0.0783; 0.1210 0.8779 0.8690; 0.1293 0.8965 0.6217; 0.1140 0.8879 0.3749; 0.1400 0.8847 0.1301; 0.1830 0.6433 0.8203; 0.0646 0.6632 0.5631; 0.1861 0.6493 0.3177; 0.0631 0.6631 0.0660; 0.1165 0.3955 0.8708; 0.1357 0.4009 0.6281; 0.1179 0.3979 0.3781; 0.1372 0.4099 0.1347; 0.1714 0.1508 0.8143; 0.0634 0.1650 0.5660; 0.1839 0.1550 0.3240; 0.0637 0.1691 0.0832"}}, "run_times": ["one phase's search with PET-MAD, and its r²SCAN+rVV10 relaxations in our DFT code, 6 runs (96 atoms): 133 to 341 s each on 8 vCPUs (AMD EPYC, Intel Xeon).", "r²SCAN+rVV10 relaxations and responses to fields and strains, for 3 phases, in our DFT code (96 atoms): 5,720 s on 16 vCPUs (Intel Xeon).", "the phases relaxed again in r²SCAN, in our DFT code, with steps from PET-MAD (96 atoms): 202 s on 8 vCPUs (AMD EPYC).", "r²SCAN relaxations and responses to fields and strains, for 3 phases, in our DFT code (96 atoms): 1,328 s on 16 vCPUs (AMD EPYC).", "the phases relaxed again in PBEsol, in our DFT code, with steps from PET-MAD (96 atoms): 160 s on 8 vCPUs (AMD EPYC).", "PBEsol relaxations and responses to fields and strains, for 3 phases, in our DFT code (96 atoms): 1,331 s on 16 vCPUs (AMD EPYC).", "the phases relaxed again in LDA, in our DFT code, with steps from PET-MAD (96 atoms): 120 s on 8 vCPUs (AMD EPYC).", "LDA relaxations and responses to fields and strains, for 3 phases, in our DFT code (96 atoms): 830 s on 16 vCPUs (AMD EPYC).", "HSE06 relaxations and responses to fields and strains, for 3 phases, in our DFT code (96 atoms): 455 s on one H200."]}